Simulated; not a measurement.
{"formula": "La3YO6", "space_group": "Ia-3", "property": "spin–orbit splittings at the band edges", "method": {"name": "r²SCAN with spin–orbit coupling", "program": "dft", "known_error": "In our tests on 11 semiconductors with no atom heavier than tellurium, r²SCAN's split-off energies were typically 5% under the measured ones (in Carrier and Wei, arXiv:cond-mat/0403409), while its gaps are usually too narrow, and its spin splittings have had only one test against measurement (Sakano et al., arXiv:1205.3005)."}, "notes": ["The bands, and so the gap, were made self-consistent with spin–orbit coupling, with no atom moved.", "The crystal has an inversion, which with time reversal keeps every level twofold, so no band's spins are split.", "The remaining notes are on the crystal's structure and ground state.", "The gap in r²SCAN is typically 20 to 30% too narrow, by our tests."], "structure": {"cell": {"a": 11.192}, "sites": [["La", "24d", 0.2815, 0, 0.25], ["Y", "8a", 0, 0, 0], ["O", "48e", 0.0954, 0.1343, 0.6266]], "relaxed_in": "r²SCAN", "starting_structure": "an ordered model of a disordered alloy, made by putting other elements into a structure from the Materials Project or the Crystallography Open Database and relaxing it with the learned potential PET-OMat"}, "values": {"r²SCAN_gap_without_the_coupling_eV": 3.48, "r²SCAN_gap_with_the_coupling_eV": 3.47, "valence_top_at": "H", "conduction_bottom_at": "Γ", "valence_spin_splitting_meV": 0, "valence_spin_splitting_coefficient_α_eV_Å": 0, "conduction_spin_splitting_meV": 0, "conduction_spin_splitting_coefficient_α_eV_Å": 0}, "ground_state": {"method": "r²SCAN", "program": "dft", "energy_above_hull_meV_per_atom": 23, "magnetic_order": "none"}, "notes_on_the_results": {"notes": ["Without the coupling, neither edge is a threefold level that lies clear of the other bands, so no split-off energy is given.", "The remaining notes are on the crystal's structure and ground state.", "Another structure of this formula, one built by analogy in space group R-3, lies 20 meV per atom below the crystal."]}, "run_times": {"this_property": ["r²SCAN+SOC single point with band energies (40 atoms, 3×3×3 k-mesh, with a search for the band edges over many further k-points): 37 s on 16 vCPUs (AMD EPYC)."]}}